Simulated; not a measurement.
{"material": "amorphous SiO₂/largely crystalline HfO₂ with an oxide layer of 50% Nd and 50% P", "family": "dipole layers between amorphous silica and largely crystalline hafnia", "design": {"dopant": "Nd", "codopant": "P", "share": 50}, "added_cations_1e14_per_cm2": {"Nd": 3.63, "P": 3.63}, "method": "Learned potentials made this structure. NEP89 quenched the two films, and PET-MAD relaxed them, and then, with every mass set to 25 u, melted the middle of the stack at 5000 K, held it at 3200 K for 4.5 ps, cooled it to 1400 K in 9 ps and then to 100 K, and relaxed it. r²SCAN in our DFT code at 500 eV (PAW, Γ point, dipole correction) then relaxed it for up to 12 steps, towards 0.12 eV/Å. Atoms tagged 0 stayed where the potentials put them, and those tagged 2 moved as one body. The undoped stacks' and crystalline oxides' values were calculated beforehand in our DFT code, with the same PAW files. A threshold shift is the vacuum step of a blank, which is the same stack with a layer of HfO₂, less this stack's. The learned potential is poor for open 4f shells, so it melted La in place of Nd, and only the DFT relaxation tells the two apart. There Nd is trivalent, with its 4f electrons held in the core, so their levels are left out of the gap. In trials with P alone, no chain of bonds joined the silica to the hafnia in 3 of 16 cells. The shift of such a cell is that of two separate faces with the oxide between them, and not of a bonded gate stack.", "check_against_measurements": "This method missed its check: for six elements, differences between mean shifts were 0.32 V off, where 0.25 was allowed and predicting no change gives 0.44. That supports a large change's direction, and not its size. The other quantities are unchecked. No measured shift was compared for Nd. No measured shift was compared for P.", "limits": "There is no silicon channel, gate metal or fixed charge, and the layer was put at the interface by hand. The potentials have no explicit long-range electrostatics. PET-MAD's energies favour large dipoles more than r²SCAN's do, so it probably exaggerates differences between layers. The slab's free faces can set its gap. The melt's height is fixed by an assumed volume for each oxide, which the added thickness mostly repeats.", "note": "This is one small glass. Its step scatters from glass to glass by 0.6 to 1.2 V, depending on the layer, so only the mean of many is a prediction. A state's shares are as our DFT code divides it among the atoms, and another division would give other shares.", "caution": "Some of these results are doubtful; see the notes after them.", "zero_of_the_shifts": "The blank only adds HfO₂ to HfO₂, which should shift nothing, yet its vacuum step lies 0.26 ± 0.05 V from that of the stack with no layer, for an unknown cause. So the zero of these shifts is unsure by about that much, and those from the blank were mostly more negative than the measured ones.", "threshold_shift_of_all_cells_V": {"mean": -0.519, "standard_error": 0.081, "cells": 128, "mean_from_the_stack_with_no_layer": -0.254}, "r2SCAN": {"vacuum_step_hafnia_less_silica_eV": -1.599, "slab_gap_eV": 4.523, "highest_filled_state_shares": {"Si": 0.0, "O": 0.95, "Hf": 0.05, "P": 0.0, "Nd": 0.0}, "lowest_empty_state_shares": {"Si": 0.0, "O": 0.38, "Hf": 0.61, "P": 0.0, "Nd": 0.01}, "threshold_shift_V": -0.234, "largest_force_left_eV_per_angstrom": 0.215, "dopants": {"Nd": {"effective_coordination_number": 4.77, "oxygen_bond_angstrom": 2.357, "share_of_its_oxygens_on_Si": 0.17, "share_of_its_oxygens_on_Hf": 0.61}, "P": {"effective_coordination_number": 3.96, "oxygen_bond_angstrom": 1.542, "share_of_its_oxygens_on_Si": 0.0, "share_of_its_oxygens_on_Hf": 0.75}}, "Si_O_Si_bridges": 46, "oxygens_on_one_Si": 4, "O_O_bonds": 0}, "structure_from_the_learned_potentials": {"cell_angstrom": [10.5, 10.5, 30.0], "elements": "Si O O O O Si O Si O O O O O O O O Si O O O O Si Si O Si Si Si Si O O O O O O O O O Si O O O Si Si O O O Si O Si Si Si Si O O Si O O O O O O O Si Si O O Si Si O Si O O Hf O O O Hf O O Hf O Hf Hf Hf O O O Hf Hf Hf O O O O O O O O O O O Hf O Hf Hf O O O Hf Hf O Hf O Hf O O O O O Hf Hf O O O O O Hf O O O O Hf Hf O Hf O O O O O O O Hf Hf O O O P O O O O P Nd P O O Nd O P O O O O O Nd Nd O", "tags": "111110011001101000000000011101110111111111001001100110110110101100000001212111111121211212121212122122221121111111212222212221112212211122221222111111111111111111111111", "positions_angstrom": [[1.591, 9.375, 11.41], [4.782, 3.519, 13.317], [0.794, 2.646, 17.837], [2.246, 7.87, 11.27], [4.006, 0.215, 10.264], [8.188, 0.898, 6.861], [1.486, 5.811, 5.212], [3.688, 0.888, 11.68], [0.883, 5.869, 12.311], [5.612, 6.841, 7.208], [10.018, 4.666, 8.471], [8.487, 3.55, 10.192], [9.85, 4.073, 13.664], [2.063, 1.444, 7.832], [8.849, 9.1, 10.333], [3.98, 1.221, 5.883], [5.26, 0.381, 6.454], [0.76, 6.857, 7.527], [5.217, 0.581, 8.055], [10.128, 4.132, 5.965], [8.543, 2.496, 7.188], [6.962, 6.324, 8.007], [1.515, 7.2, 6.121], [6.756, 0.891, 6.049], [4.861, 9.972, 9.163], [2.053, 6.238, 11.248], [9.786, 2.636, 10.586], [8.624, 1.054, 13.052], [9.312, 0.175, 5.887], [3.204, 2.442, 11.502], [7.344, 5.364, 11.882], [3.333, 5.241, 11.652], [3.102, 7.544, 6.335], [0.161, 9.208, 12.228], [6.154, 3.206, 11.154], [2.584, 10.344, 12.302], [5.891, 7.525, 12.849], [0.604, 4.303, 12.734], [1.384, 10.201, 10.027], [10.429, 1.777, 9.342], [6.647, 5.372, 9.358], [5.913, 2.462, 12.595], [1.259, 4.335, 5.925], [4.125, 8.691, 8.47], [1.618, 5.812, 9.755], [7.865, 5.227, 7.142], [2.407, 1.551, 6.202], [8.603, 7.514, 12.472], [7.254, 6.664, 12.864], [0.943, 5.465, 8.348], [9.067, 4.085, 7.22], [7.735, 9.166, 9.169], [7.32, 2.06, 13.35], [0.387, 9.993, 7.751], [9.041, 8.955, 11.928], [9.762, 0.773, 14.184], [1.448, 0.438, 5.506], [9.302, 1.561, 11.684], [5.087, 1.046, 12.509], [7.754, 7.709, 8.44], [0.43, 3.534, 11.291], [8.077, 10.421, 8.206], [7.158, 4.409, 10.599], [3.364, 3.788, 12.435], [0.643, 8.482, 5.568], [5.111, 9.277, 6.13], [0.287, 9.986, 6.128], [4.492, 8.036, 7.013], [2.027, 2.975, 5.468], [0.948, 0.635, 8.752], [1.867, 4.512, 7.428], [2.048, 3.794, 13.395], [8.397, 9.792, 23.25], [8.507, 6.181, 21.151], [4.516, 9.786, 24.736], [3.337, 2.771, 21.165], [9.725, 1.19, 20.71], [8.138, 4.519, 18.89], [1.004, 0.611, 19.931], [0.4, 10.01, 15.236], [6.634, 7.94, 19.119], [4.995, 7.994, 20.641], [0.562, 1.031, 24.347], [2.426, 9.763, 19.393], [7.282, 1.044, 22.966], [7.315, 6.204, 14.433], [6.622, 3.568, 16.361], [5.814, 1.038, 24.36], [6.672, 6.018, 18.438], [3.154, 6.277, 23.256], [3.439, 9.685, 21.164], [1.707, 9.779, 24.774], [5.515, 4.196, 18.531], [4.516, 6.28, 24.737], [5.869, 9.897, 20.313], [1.708, 6.276, 24.774], [1.262, 8.173, 19.631], [6.961, 6.292, 24.788], [1.711, 2.777, 24.773], [0.292, 5.674, 19.691], [4.566, 4.536, 22.772], [0.564, 8.029, 24.351], [4.562, 1.034, 22.775], [0.563, 4.529, 24.35], [2.029, 2.533, 19.534], [0.466, 3.031, 20.619], [4.519, 2.788, 24.729], [3.177, 6.288, 15.124], [7.124, 2.834, 18.105], [2.064, 6.321, 19.315], [8.369, 6.862, 17.246], [4.903, 1.084, 20.743], [6.325, 1.006, 18.2], [9.412, 4.491, 20.578], [9.809, 1.043, 22.763], [5.898, 2.753, 20.509], [9.814, 8.037, 22.767], [4.566, 8.028, 22.778], [9.766, 9.792, 24.721], [5.813, 4.539, 24.362], [8.399, 6.292, 23.255], [2.956, 4.361, 19.135], [7.284, 8.04, 22.97], [6.962, 2.79, 24.782], [6.959, 9.79, 24.779], [5.508, 6.274, 16.858], [4.646, 4.342, 20.478], [3.558, 1.096, 19.272], [2.035, 1.029, 22.959], [9.768, 6.287, 24.728], [8.495, 2.742, 21.163], [8.397, 2.793, 23.251], [3.152, 9.78, 23.257], [8.752, 9.991, 21.096], [5.824, 9.615, 18.134], [2.304, 10.277, 17.428], [9.811, 4.54, 22.766], [2.04, 8.027, 22.966], [7.284, 4.546, 22.971], [2.036, 4.528, 22.96], [3.656, 1.819, 16.521], [9.77, 2.788, 24.723], [5.815, 8.036, 24.364], [3.152, 2.78, 23.252], [2.338, 0.243, 15.073], [6.259, 9.421, 9.794], [0.684, 5.799, 15.613], [3.233, 0.37, 16.334], [10.344, 0.595, 16.806], [2.23, 6.677, 17.352], [8.111, 10.043, 12.705], [9.359, 8.653, 15.702], [8.44, 8.391, 16.898], [5.223, 7.704, 14.959], [9.998, 1.914, 17.484], [6.975, 8.855, 16.532], [3.326, 6.431, 20.941], [4.443, 4.17, 16.33], [1.524, 8.187, 15.405], [1.853, 6.738, 15.825], [5.748, 6.05, 20.34], [4.497, 9.916, 16.353], [8.88, 9.16, 18.123], [9.016, 2.769, 16.687], [9.103, 1.648, 18.746], [9.433, 8.028, 20.167], [8.942, 4.923, 15.487], [4.091, 8.527, 18.887]]}, "structure_after_r2SCAN": {"cell_angstrom": [10.5, 10.5, 30.0], "elements": "Si O O O O Si O Si O O O O O O O O Si O O O O Si Si O Si Si Si Si O O O O O O O O O Si O O O Si Si O O O Si O Si Si Si Si O O Si O O O O O O O Si Si O O Si Si O Si O O Hf O O O Hf O O Hf O Hf Hf Hf O O O Hf Hf Hf O O O O O O O O O O O Hf O Hf Hf O O O Hf Hf O Hf O Hf O O O O O Hf Hf O O O O O Hf O O O O Hf Hf O Hf O O O O O O O Hf Hf O O O P O O O O P Nd P O O Nd O P O O O O O Nd Nd O", "tags": "111110011001101000000000011101110111111111001001100110110110101100000001212111111121211212121212122122221121111111212222212221112212211122221222111111111111111111111111", "positions_angstrom": [[1.569, 9.376, 11.395], [4.682, 3.559, 13.215], [0.286, 3.484, 17.485], [2.232, 7.885, 11.241], [3.982, 0.241, 10.23], [8.188, 0.898, 6.861], [1.486, 5.811, 5.212], [3.618, 0.913, 11.637], [0.808, 5.914, 12.235], [5.612, 6.841, 7.208], [10.018, 4.666, 8.471], [8.433, 3.629, 10.113], [9.8, 4.353, 13.77], [2.063, 1.444, 7.832], [8.836, 9.152, 10.323], [3.98, 1.221, 5.883], [5.26, 0.381, 6.454], [0.76, 6.857, 7.527], [5.217, 0.581, 8.055], [10.128, 4.132, 5.965], [8.543, 2.496, 7.188], [6.962, 6.324, 8.007], [1.515, 7.2, 6.121], [6.756, 0.891, 6.049], [4.861, 9.972, 9.163], [2.018, 6.262, 11.225], [9.691, 2.656, 10.512], [8.51, 1.133, 12.907], [9.312, 0.175, 5.887], [3.067, 2.444, 11.472], [7.277, 5.38, 11.88], [3.271, 5.249, 11.621], [3.102, 7.544, 6.335], [0.138, 9.239, 12.184], [6.093, 3.235, 11.087], [2.58, 10.322, 12.277], [5.846, 7.639, 12.605], [0.499, 4.386, 12.748], [1.377, 10.22, 10.023], [10.445, 1.819, 9.312], [6.593, 5.411, 9.347], [5.816, 2.523, 12.538], [1.259, 4.335, 5.925], [4.125, 8.691, 8.47], [1.616, 5.808, 9.738], [7.865, 5.227, 7.142], [2.407, 1.551, 6.202], [8.587, 7.529, 12.378], [7.182, 6.761, 12.736], [0.943, 5.465, 8.348], [9.067, 4.085, 7.22], [7.725, 9.17, 9.164], [7.217, 2.1, 13.277], [0.387, 9.993, 7.751], [9.033, 8.997, 11.911], [9.772, 1.1, 13.919], [1.448, 0.438, 5.506], [9.028, 1.518, 11.437], [5.009, 1.094, 12.465], [7.754, 7.709, 8.44], [0.255, 3.499, 11.39], [8.077, 10.421, 8.206], [7.096, 4.441, 10.572], [3.256, 3.796, 12.395], [0.643, 8.482, 5.568], [5.111, 9.277, 6.13], [0.287, 9.986, 6.128], [4.492, 8.036, 7.013], [2.027, 2.975, 5.468], [0.948, 0.635, 8.752], [1.867, 4.512, 7.428], [1.957, 3.872, 13.377], [7.897, 10.487, 22.861], [8.03, 6.85, 20.711], [4.016, 10.48, 24.347], [2.817, 3.488, 20.783], [9.278, 1.854, 20.319], [7.817, 5.149, 18.461], [0.55, 1.293, 19.476], [0.385, 10.598, 15.18], [6.291, 8.631, 18.892], [4.58, 8.718, 20.325], [0.062, 1.726, 23.958], [2.006, 10.448, 18.999], [6.782, 1.738, 22.578], [7.223, 6.519, 14.36], [5.977, 3.896, 16.074], [5.313, 1.733, 23.972], [6.388, 6.68, 18.281], [2.654, 6.971, 22.867], [2.948, 10.358, 20.78], [1.207, 10.473, 24.386], [5.208, 4.842, 18.33], [4.016, 6.975, 24.349], [5.48, 10.543, 20.163], [1.208, 6.971, 24.386], [0.835, 8.84, 19.174], [6.461, 6.987, 24.4], [1.211, 3.472, 24.385], [-0.121, 6.337, 19.338], [4.066, 5.231, 22.384], [0.064, 8.724, 23.963], [4.062, 1.728, 22.386], [0.063, 5.224, 23.962], [1.577, 3.218, 19.158], [0.022, 3.679, 20.278], [4.019, 3.483, 24.341], [3.137, 6.91, 14.854], [6.711, 3.459, 17.759], [1.646, 6.97, 18.967], [8.172, 7.592, 17.206], [4.495, 1.777, 20.343], [5.818, 1.719, 18.26], [8.996, 5.149, 20.208], [9.309, 1.738, 22.374], [5.394, 3.494, 20.447], [9.313, 8.732, 22.379], [4.066, 8.723, 22.389], [9.266, 10.487, 24.332], [5.313, 5.233, 23.974], [7.899, 6.987, 22.867], [2.574, 5.02, 18.678], [6.784, 8.735, 22.581], [6.462, 3.484, 24.394], [6.459, 10.485, 24.391], [5.353, 6.868, 16.636], [4.187, 5.036, 20.182], [3.079, 1.784, 18.924], [1.535, 1.723, 22.57], [9.267, 6.982, 24.34], [8.039, 3.416, 20.76], [7.897, 3.488, 22.863], [2.652, 10.474, 22.868], [8.341, 10.647, 20.729], [5.567, 10.288, 17.894], [1.916, 10.897, 16.962], [9.311, 5.235, 22.378], [1.54, 8.722, 22.577], [6.784, 5.24, 22.583], [1.536, 5.223, 22.572], [3.221, 2.568, 16.358], [9.27, 3.483, 24.334], [5.315, 8.731, 23.976], [2.652, 3.475, 22.864], [2.25, 0.952, 14.692], [6.254, 9.425, 9.797], [0.673, 6.402, 15.352], [3.002, 1.102, 16.029], [10.006, 1.326, 16.522], [2.172, 7.354, 17.061], [8.102, 10.053, 12.746], [9.278, 9.253, 15.668], [8.199, 9.088, 16.732], [5.276, 8.123, 14.694], [9.564, 2.63, 17.124], [6.752, 9.472, 16.218], [2.826, 7.087, 20.591], [3.997, 4.844, 16.281], [1.455, 8.792, 15.087], [1.818, 7.375, 15.536], [5.27, 6.76, 20.056], [4.298, 10.737, 16.156], [8.415, 9.984, 17.939], [8.556, 3.432, 16.295], [8.653, 2.343, 18.369], [9.057, 8.693, 19.844], [9.005, 5.584, 15.401], [3.788, 9.338, 18.529]]}, "notes_on_the_results": {"known_limit": "Where our DFT code holds a lanthanide's 4f shell in the core, it uses pslibrary's PAW files with an added f projector. That projector was set by agreement with VASP, so a repeat in VASP isn't wholly independent. "}, "run_times": ["melt and quench of 2 cells with the learned potential PET-MAD, 64 runs (168 atoms): 2,090 to 5,038 s each on 4 vCPUs (AMD EPYC, Intel Xeon).", "r²SCAN relaxation in our DFT code, 128 runs (168 atoms): 156 to 801 s each on 16 vCPUs (AMD EPYC, Intel Xeon).", "HSE06 single point in our DFT code, 4 runs (168 atoms): 459 to 855 s each on 16 vCPUs (AMD EPYC, Intel Xeon)."]}